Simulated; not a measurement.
{"formula": "Ba2PbOsO6", "space_group": "P-1", "property": "band gap", "method": {"name": "HSE06, without phonons or spin–orbit coupling", "program": "dft", "known_error": "In our one test on a magnet of a 4d or 5d metal HSE06's gap was about 2 eV wider than the measured one, and in 44 magnetic insulators of 3d metals it missed by 0.7 eV on average."}, "notes": ["The least direct gap is taken within one spin.", "Spin–orbit coupling, which is left out, may narrow or close this gap.", "In our tests on 186 insulators with lead, it took 0.3 eV off the gap in the median, and up to 1.4.", "HSE06's band edges were sought on its k-mesh, at points where the ground state's bands lie at or near their edges, and where its own levels pointed to a narrower gap. So a place that symmetry doesn't fix is usually taken from those bands, and is only rough.", "HSE06 with spin–orbit coupling isn't set up here for magnets.", "Coordinates of k are in the reciprocal axes of the conventional cell.", "The remaining notes are on the crystal's structure and ground state.", "The crystal's structure is within 0.1 Å of space group C2/m.", "Without a U, r²SCAN can turn an insulating oxide or halide with moments into a metal.", "The magnetic orders were compared without spin–orbit coupling, which is strong on Os, and can change which is lowest.", "r²SCAN can give a metal moments that are too large, or that the real one lacks, and can choose the wrong order."], "caution": "Some of these results are doubtful; see the notes after them.", "structure": {"cell": {"a": 6.006, "b": 6.012, "c": 6.119, "alpha": 118.57, "beta": 90.68, "gamma": 119.86}, "sites": [["Ba", "2i", 0.2468, 0.493, 0.7386], ["Pb", "1a", 0, 0, 0], ["Os", "1f", 0.5, 0, 0.5], ["O", "2i", 0.2262, 0.9895, 0.6676], ["O", "2i", 0.2888, 0.924, 0.2053], ["O", "2i", 0.319, 0.5573, 0.3279]], "relaxed_in": "r²SCAN", "starting_structure": "a calculated one, made by putting other elements into a structure from the Materials Project or the Crystallography Open Database and relaxing it with the learned potential PET-OMat"}, "values": {"band_gap_eV": 0.57, "gap_type": "indirect", "valence_top_at": "zone-boundary point k = (0.5, −0.5, 0.5)", "conduction_bottom_at": "zone-boundary point k = (0, 0, 0.5)", "least_direct_gap_eV": 0.75, "least_direct_gap_at": "near k = (0.02, 0.05, 0.46)", "band_gap_with_spin_orbit_eV": null}, "ground_state": {"method": "r²SCAN", "program": "dft", "energy_above_hull_meV_per_atom": 49, "band_gap_eV": 0.0, "band_gap_with_spin_orbit_eV": 0.0, "magnetic_order": "ferromagnetic"}, "notes_on_the_results": {"notes": ["Both edges belong to the majority spin.", "HSE06 can hold up moments and open a false gap in a compound of a 4d or 5d metal that is really a metal, as many ruthenates and molybdates are.", "The structure was relaxed as a metal's, since r²SCAN leaves it no gap.", "The remaining notes are on the crystal's structure and ground state.", "The crystal's relaxation began in space group R-3 with 10 atoms in the primitive cell, and didn't keep that symmetry.", "Spin–orbit coupling takes the ground state's density of states at the Fermi level from 0.37 to 0.29 per eV per atom."]}, "run_times": {"this_property": ["HSE06 single point with band energies, 2 runs (10 atoms, 5×5×5 k-mesh, bands at 15 k-points, spin-polarised): 63 to 79 s each on 16 vCPUs (AMD EPYC).", "PBEsol+U single point, 6 runs (10 atoms, 3×3×3 k-mesh, spin-polarised): 4 to 10 s each on 4 vCPUs, summing to 39 s.", "PBEsol+U search for the lowest filling of the orbitals (10 atoms, 3×3×3 k-mesh, spin-polarised, light settings): 33 s on 4 vCPUs (AMD EPYC 9R45).", "HSE06 single point with band energies, 4 runs (10 atoms, 5×5×5 k-mesh, spin-polarised): from 60 s (bands at 8 k-points) to 86 s (bands at 15 k-points) on 16 vCPUs, summing to 4.6 min.", "Together these used 1.9 vCPU-hours."]}}